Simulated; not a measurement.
{"step": "CH3OH* → CH3* + OH*", "covered_by": "acac*, 3 in the cell, or 1.8 a nm²", "abbreviations": {"acac": "acetylacetonate, C5H7O2"}, "face": "Mo(321)", "about": "Part of a network of reactions for the thermal atomic layer deposition of Mo on itself. The slab was cut from the crystal at rev-vdW-DF2's lattice (a = 3.149 Å), and is 8.2 Å thick, with its lowest 45% of atoms held. It has narrow (110) terraces, between close-packed steps. In rev-vdW-DF2's tests of this slab with Cl, CO and an adatom, a finer k-mesh than the energies' moved an energy of adsorption by up to 0.02 eV (0.9%), a wider cell (where the site was the same) by 0.010 eV (0.5%), and more held layers by 0.007 eV (0.4%), where the percentages are of those energies' mean size.", "method": "Plane-wave PAW DFT in our DFT code. rev-vdW-DF2 made the structures and vibrations, from starts that learned potentials proposed, and r²SCAN+rVV10, optB88-vdW and RPBE are single points on those structures. optB88-vdW is close kin to rev-vdW-DF2, so their agreement shows little. RPBE has no dispersion, so it binds large fragments too weakly, to the slab and to each other. A star marks what is adsorbed. Energies are electronic, with no zero-point energy unless they say so. PET-MAD ran with D3 dispersion. The slab is Mo99, with its lowest 45 atoms held, in a cell of 1.67 nm² by 27.5 Å, with a dipole correction. Its k-mesh is 2×2 shifted for structures and 2×2 shifted for energies, which are extrapolated from a Gaussian smearing of 0.2 eV. Each energy had a search for lower electronic states. rev-vdW-DF2's also tested for a magnet, and the other methods have spin only where it found one. In a bond or a structure the slab's atoms are marked (s) and the layer's (l), and z is from the slab's highest atom under the layer alone. Atoms count as bonded within 1.22 times the sum of their covalent radii plus 0.1 Å, and hollows of different stacking aren't told apart. Wavenumbers are with the slab held still, so by the reduced mass the stretch of a bond to one of its atoms is too low, by up to about half where that atom is much the lighter. The layer is held still too, so the stretch of a heavy atom's bond to one of its light atoms can be several times too low. The layer's copies are spectators, and whatever the equation names is added to them. Every structure has that same count, which stay whole on the slab but are arranged anew, and its energy is taken against the layer alone, as its own search arranged it, which needn't be the lowest way. What is added can squeeze the spectators into the rest of a small cell, which can cost more than on a wide face at this coverage. Only a metal atom that is added, bare or in a complex, may bond to spectators, and not if one of its ligands is their like. Any other bond to one counts as another species, and so as another step. Whether such a layer would form, or last at a process's temperature, isn't tested here. Each reactant and product is at its lowest found, in a cell of its own with the whole layer.", "the_layer_alone_in_rev-vdW-DF2": {"copies_by_their_bonds": {"C to 1 Mo; C to 2 Mo (×2); O to 2 Mo (×2)": 2, "O to 2 Mo (×2)": 1}}, "search": "The learned potential PET-MAD began 18 scans and 40 guesses with the bonds half made, tried tops in 112 further arrangements of the spectators, and refined the lowest. DFT tried 3 of its lowest paths, and a lower one may exist. Moves between sites, of the spectators too, are taken to be faster than the step.", "known_errors": ["Against 15 barriers of small molecules on Ru, Rh, Ir and NiAl, derived from measurements (three are those of functionals that match molecular beams, one of them RPBE), the mean absolute error was 0.41 eV (46% of the mean size) in rev-vdW-DF2, 0.50 (55%) in r²SCAN+rVV10, 0.35 (39%) in optB88-vdW and 0.16 (18%) in RPBE. On average rev-vdW-DF2 put the 7 from the gas 0.56 eV (77%) too low, the 5 splittings on the surface 0.29 eV (31%) too low and the 3 recombinations 0.28 eV (22%) too high. In rev-vdW-DF2, 29 differences between them of over 0.2 eV (0.87 on average) were 58% off, and 86% had the right sign. So rev-vdW-DF2 missed our pass mark (0.2 eV and 25%, with differences under 50% off and 85% right in sign). RPBE met it. Trends between faces are barely tested. No measured case had a halogen, a precursor or a large ligand, or was on Mo or a silicide.", "That check is of clean faces. Among spectators only two values were checked, water's binding among O on Ru and CO's barrier to burning among O on Rh (with 0.44 of a layer, against the measured 0.5), and the mean absolute error was 0.18 eV (20% of the mean size) in rev-vdW-DF2, 0.33 (37%) in r²SCAN+rVV10, 0.18 (21%) in optB88-vdW and 0.27 (30%) in RPBE. These are too few for a pass.", "A lower arrangement may exist. A fragment that is no step's reactant has seldom had such a start.", "Of 161 random states and tops on covered faces, a search twice as long from another seed found one lower by over 0.1 eV for 29 (18%), by 1.12 eV at most, and only a higher one for 25. It found one for 1 of the 2 that had none.", "In 14 random cases with no spin in the narrower cells, VASP's r²SCAN+rVV10 gave the saddles' heights over their two ends within 0.008 eV of this program's on average (1.0% of their mean size), and 0.04 eV at worst."], "outcome": "The top is a saddle that was converged on DFT's forces, with a negative curvature along its mode. DFT relaxations from its two sides gave the structures before and after it. Those could stop at 0.05 eV/Å, so either may be a shelf and no true minimum.", "top_above_the_reactants_eV": {"covered": {"rev-vdW-DF2": 0.84, "r²SCAN+rVV10": 0.82, "optB88-vdW": 0.78, "RPBE": 0.83, "range": "0.06 eV, 7% of their mean size (0.06 eV without RPBE)"}, "clean": {"rev-vdW-DF2": 0.79, "r²SCAN+rVV10": 0.77, "optB88-vdW": 0.72, "RPBE": 0.74}}, "top_above_the_free_molecule_eV": {"covered": {"rev-vdW-DF2": -0.24, "r²SCAN+rVV10": -0.42, "optB88-vdW": -0.34, "RPBE": 0.41, "range": "0.83 eV, 235% of their mean size (0.18 eV without RPBE)", "signs": "differ, but only by RPBE's"}, "clean": {"rev-vdW-DF2": -0.25, "r²SCAN+rVV10": -0.43, "optB88-vdW": -0.32, "RPBE": 0.29}}, "top_above_the_products_eV": {"covered": {"rev-vdW-DF2": 3.06, "r²SCAN+rVV10": 3.29, "optB88-vdW": 3.0, "RPBE": 2.87, "range": "0.42 eV, 14% of their mean size (0.29 eV without RPBE)"}, "clean": {"rev-vdW-DF2": 3.09, "r²SCAN+rVV10": 3.31, "optB88-vdW": 3.03, "RPBE": 3.0}}, "reaction_energy_eV": {"covered": {"rev-vdW-DF2": -2.21, "r²SCAN+rVV10": -2.48, "optB88-vdW": -2.22, "RPBE": -2.03, "range": "0.45 eV, 20% of their mean size (0.27 eV without RPBE)", "signs": "agree"}, "clean": {"rev-vdW-DF2": -2.3, "r²SCAN+rVV10": -2.55, "optB88-vdW": -2.31, "RPBE": -2.26}}, "rise_of_the_top_from_the_clean_face_eV": {"rev-vdW-DF2": 0.01, "r²SCAN+rVV10": 0.01, "optB88-vdW": -0.01, "RPBE": 0.12, "range": "0.13 eV, of values near zero (0.02 eV without RPBE)", "signs": "too near zero to tell"}, "rates": {"about": "By transition-state theory, at kT/h over the highest in free energy of the top and the two sides, with no tunnelling, diffusion or count of equivalent paths. Where two fragments meet, a constant is per site, and is to be multiplied by both coverages. The adsorbate's atoms vibrate harmonically on a rigid slab, with imaginary modes and those under 50 cm⁻¹ raised to that, which understates the entropy of what is loosely bound. They leave out the layer's own vibrations and the entropy of its arrangements.", "°C": [200, 300, 400], "forward": {"rev-vdW-DF2_zero_point_change_to_the_top_eV": -0.12, "rev-vdW-DF2_prefactor_over_the_top_at_300_°C_per_s": "1.2e+13", "log10_rate_constant_per_s": {"rev-vdW-DF2": [5.3, 6.7, 7.8], "r²SCAN+rVV10": [5.6, 7.0, 8.0], "optB88-vdW": [5.9, 7.3, 8.2], "RPBE": [5.4, 6.8, 7.8], "range": [0.6, 0.6, 0.4], "range_without_RPBE": [0.6, 0.6, 0.4]}}, "backward": {"rev-vdW-DF2_zero_point_change_to_the_top_eV": 0.01, "rev-vdW-DF2_prefactor_over_the_top_at_300_°C_per_s": "4.0e+13", "log10_rate_constant_per_s": {"rev-vdW-DF2": [-19.1, -13.3, -9.3], "r²SCAN+rVV10": [-21.6, -15.4, -11.1], "optB88-vdW": [-18.5, -12.8, -8.9], "RPBE": [-17.1, -11.7, -7.9], "range": [4.5, 3.7, 3.2], "range_without_RPBE": [3.1, 2.6, 2.2]}}, "from_the_gas": {"about": "Of an ideal gas that is trapped at every collision, and then either leaves or takes this step, on 15 sites a nm². It assumes a free way to where the path begins, which may be a ready hole in the layer, so the real chance may be orders of magnitude lower.", "collisions_per_site_and_s_at_10_Pa": [14000.0, 13000.0, 12000.0], "log10_chance_per_collision_if_the_way_in_is_free": {"rev-vdW-DF2": [-0.3, -0.6, -0.7], "r²SCAN+rVV10": [0.0, 0.0, -0.1], "optB88-vdW": [0.0, -0.1, -0.3], "RPBE": [-6.9, -6.1, -5.5], "range": [6.9, 6.1, 5.4], "range_without_RPBE": [0.3, 0.6, 0.6]}}}, "in_rev-vdW-DF2": {"apart": {"CH3OH*": "O to 2 Mo", "CH3*": "C to 2 Mo", "OH*": "O to 2 Mo"}, "along_the_path": {"before": {"eV_against_the_top_on_the_structures_mesh": -0.72, "parting_C1–O5_Å": 1.47, "bonded": "O to 2 Mo"}, "top": {"eV_against_the_top_on_the_structures_mesh": 0.0, "parting_C1–O5_Å": 2.01, "bonded": "O to 2 Mo"}, "after": {"eV_against_the_top_on_the_structures_mesh": -2.66, "parting_C1–O5_Å": 3.25, "bonded": "C to 3 Mo; H to 1 Mo; O to 2 Mo"}}, "at_the_top": {"bonds_to_the_slab_Å": {"O5–Mo(s)": [2.14, 2.24]}, "own_bonds_Å": {"C1–H2": 1.09, "C1–H3": 1.09, "C1–H4": 1.09, "O5–H6": 0.98}, "bader_charge_e": -0.35, "bader_charges_e": {"C1": 0.02, "H2": 0.07, "H3": 0.05, "H4": 0.04, "O5": -1.07, "H6": 0.55}, "work_function_eV": {"the_layer_alone": 3.55, "with_it": 3.36}, "moment_of_the_cell_μB": 0.53, "wavenumbers_cm-1": "488i 60 83 122 152 261 348 612 618 662 766 934 1360 1373 2994 3162 3177 3580", "to_the_nearest_spectators_Å": ["H2–H(l) 2.67", "O5–O(l) 3.04", "H2–O(l) 4.60"], "structure_Å": "C1 0.00 0.00 2.73; H2 -0.38 0.58 1.89; H3 -0.70 -0.62 3.29; H4 0.88 0.38 3.25; O5 0.84 -1.40 1.56; H6 1.18 -2.02 2.24; Mo(s) -0.30 -2.44 -0.06; Mo(s) 2.11 -0.97 -0.11; H(l) -3.01 0.95 2.16; O(l) -1.26 -3.60 1.49; O(l) -3.40 4.03 1.61"}}, "notes": ["Some of the clean face's values are from a cell of another width."], "doubts": ["The barrier to getting through the layer from the gas has no estimate here, and may be what limits this step.", "Some of these results are doubtful; see the notes after them."], "notes_on_the_results": {"doubts": ["The top had the program's warning on its electronic state: unconfirmed state."]}, "run_times": ["a search for a fragment's layers with the learned potential PET-MAD (225 atoms): 10,186 s on 16 vCPUs (AMD EPYC).", "anneals by molecular dynamics, and relaxations with a learned potential, and not DFT (141 atoms): 88 s on one shared H100.", "relaxations with a learned potential, and not DFT (141 atoms): 3 s on one shared H100.", "rev-vdW-DF2 relaxation of a slab in our DFT code, 4 runs (141 atoms): 270 to 984 s each on 16 vCPUs (AMD EPYC).", "rev-vdW-DF2 single point on a slab in our DFT code, with a search for lower electronic states, 5 runs (141 to 147 atoms): 96 to 1,420 s each on 16 vCPUs (AMD EPYC, Intel Xeon).", "a search for a fragment's poses with the learned potential PET-MAD (105 atoms): 168 s on 16 vCPUs (Intel Xeon).", "a search for a step's saddles with the learned potential PET-MAD, 2 runs (105 to 147 atoms): 1,887 to 1,894 s each on 16 vCPUs (AMD EPYC, Intel Xeon).", "a search for a fragment's poses among spectators with the learned potential PET-MAD (147 atoms): 629 s on 16 vCPUs (AMD EPYC).", "rev-vdW-DF2 search for a saddle and its ends in our DFT code, with the learned potential PET-MAD choosing the steps (147 atoms): 5,656 s on 16 vCPUs (Intel Xeon).", "r²SCAN+rVV10 single point on a slab in our DFT code, with a search for lower electronic states, 3 runs (141 to 147 atoms): 347 to 9,836 s each on 16 vCPUs (AMD EPYC).", "optB88-vdW single point on a slab in our DFT code, with a search for lower electronic states, 3 runs (141 to 147 atoms): 267 to 908 s each on 16 vCPUs (AMD EPYC).", "RPBE single point on a slab in our DFT code, with a search for lower electronic states, 3 runs (141 to 147 atoms): 74 to 540 s each on 16 vCPUs (AMD EPYC, Intel Xeon).", "rev-vdW-DF2 force constants of an adsorbate by finite differences in our DFT code, 2 runs (147 atoms): 2,351 to 3,675 s each on 16 vCPUs (Intel Xeon).", "a run of our DFT code that needed more memory (147 atoms): 4,878 s on 16 vCPUs (Intel Xeon).", "rev-vdW-DF2 search for a saddle and its ends in our DFT code, with the learned potential PET-MAD choosing the steps (147 atoms): 5,110 s on 32 vCPUs (Intel Xeon)."]}